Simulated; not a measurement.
{"formula": "Gd2CoAl4Ge2", "space_group": "I4/mmm", "property": "magnetic ground state among collinear orders", "method": {"name": "r²SCAN", "program": "dft", "known_error": "On compounds whose moments are Gd's in our tests, it told rightly whether a magnet has a net moment or is an antiferromagnet in 74 of 88, and gave a net moment to 14 of the 68 antiferromagnets. Its competing phases and elements may have used one too. Put on one zero, their energies agreed within 0.13 meV per atom in nine of ten, but about one magnetic run in fifty ended in another state."}, "notes": ["The moments are spins alone, and a site's is that within a sphere whose radius is about 0.4 of its atom's shortest bond.", "r²SCAN can choose the wrong magnetic order in a metal."], "caution": "Some of these results are doubtful; see the notes after them.", "values": {"magnetic_order": "antiferromagnetic", "kind_of_order_is_decided_in_this_method": true, "net_moment_μB_per_formula_unit": 0.0, "site_moments_μB": {"Gd": [7.11, -7.11], "Co": [0.03, -0.03]}, "list_of_orders": [{"order": "the ground state's order (spins opposed in half of the Gd–Gd pairs at 3.89 Å, all at 4.13 Å and none at 7.21 Å)", "energy_meV_per_magnetic_atom": -11.2}, {"order": "spins opposed in half of the Gd–Gd pairs at 3.89 Å, all at 4.13 Å and all at 7.21 Å", "energy_meV_per_magnetic_atom": -10.3}, {"order": "spins opposed in half of the Gd–Gd pairs at 3.89 Å, half at 4.13 Å and none at 7.21 Å", "energy_meV_per_magnetic_atom": -4.4}, {"order": "spins opposed in half of the Gd–Gd pairs at 3.89 Å, half at 4.13 Å and all at 7.21 Å", "energy_meV_per_magnetic_atom": -3.4}, {"order": "parallel spins", "energy_meV_per_magnetic_atom": 0}, {"order": "spins opposed in all of the Gd–Gd pairs at 3.89 Å, none at 4.13 Å and all at 7.21 Å", "energy_meV_per_magnetic_atom": 8.3}]}, "structure": {"cell": {"a": 4.133, "c": 19.53}, "sites": [["Gd", "4e", 0, 0, 0.1837], ["Co", "2a", 0, 0, 0], ["Al", "8g", 0, 0.5, 0.065], ["Ge", "4e", 0, 0, 0.3387]], "relaxed_in": "r²SCAN", "starting_structure": "a calculated one from the Materials Project"}, "ground_state": {"method": "r²SCAN", "program": "dft", "energy_above_hull_meV_per_atom": 0}, "notes_on_the_results": {"notes": ["By their coarse meshes of k-points, the list's energies can be several meV off.", "Spins are opposed in half of the Gd–Gd pairs at 3.91 Å and in all at 4.13 Å. The spins form alternating (110) layers, 2.9 Å apart.", "This is the lowest state found from eight collinear starts. The list's distances and energies, per Gd, are from rougher runs with fewer k-points, on the structure relaxed from parallel spins. With the two compared states relaxed and with the full k-points, this state lies 8.8 meV per Gd below parallel spins. The list leaves out further states, from −0.8 up."]}}